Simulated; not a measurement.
{"formula": "Ca4RhCuZn2", "space_group": "P-6m2", "property": "orbital make-up of the electronic states", "method": {"name": "r²SCAN+rVV10, with Löwdin's projections of the states", "program": "our DFT code", "known_error": "In our tests on 61 crystals, our DFT code and VASP agreed within 0.05 eV on a centre and 1 point on a share nine times in ten, but another choice of orbitals often changes a share by 10 to 60% of itself, and typically moves a centre by 0.1 eV, or by 0.3 for an early metal's d and 0.7 for a metal's p."}, "notes": ["Our DFT code projects the states on free atoms' orbitals, made orthogonal by Löwdin's method, and our own script averages over energy, so counts and shares are approximate.", "A shell's centre is the mean energy of the middle 80% of its filled states, over all its element's atoms, and its marks are the means around their 10% and 90% points. Its count includes its share of the bonds, so a formally empty shell has one too.", "In our tests against measurement (in arXiv:1505.05245 and arXiv:2007.11150), r²SCAN put the d states of Zn and Cd 1.6 to 3.2 eV too high.", "Energies are from the Fermi level, and states are counted down to −12 eV, or −17 for Zn 3d. A shell may have gaps between its marks, so its centre is a mean and needn't be a level. Weight in a distant band can pull a mark far out, and the centre too.", "Densities of states are of both spins, and are converged to about 5%, except beside narrow peaks and in dips. Those at the Fermi level are averaged over about 0.1 eV, so beside a steep edge they take in its tail.", "The empty d shell of Ca is projected on for the shares, and not for the counts.", "The d shell of Ca is wide enough to take in part of the neighbours' states, so its weight at the Fermi level can be too high."], "caution": "Some of these results are doubtful; see the notes after them.", "values": {"filled_shells": {"Rh 4d": {"electrons_per_atom": 9.0, "centre_eV": -2.03, "lower_mark_eV": -3.3, "upper_mark_eV": -1.2}, "Cu 3d": {"electrons_per_atom": 9.9, "centre_eV": -3.22, "lower_mark_eV": -3.6, "upper_mark_eV": -2.9}, "Zn 3d": {"electrons_per_atom": 10.0, "centre_eV": -7.37, "lower_mark_eV": -7.6, "upper_mark_eV": -7.2}}, "states_at_the_fermi_level_per_eV_per_atom": 0.62, "mean_states_per_eV_per_atom_in_ranges_from_the_fermi_level": {"−1.5 to 0 eV": 0.51, "−0.3 to 0 eV": 0.55, "0 to 0.3 eV": 0.66, "0 to 1.5 eV": 0.77}, "shares_at_the_fermi_level_percent": {"Ca 3d": 42, "Rh 4d": 7, "Cu 3d": 1, "the rest": 49}, "states_at_the_fermi_level_per_eV_per_atom_of_its_element": {"Ca 3d": 0.52, "Rh 4d": 0.37, "Cu 3d": 0.073, "Zn 3d": 0.01}}, "structure": {"cell": {"a": 4.226, "c": 14.267}, "sites": [["Ca", "2g", 0, 0, 0.3683], ["Ca", "2h", "1/3", "2/3", 0.1293], ["Rh", "1e", "2/3", "1/3", 0], ["Cu", "1f", "2/3", "1/3", 0.5], ["Zn", "1a", 0, 0, 0], ["Zn", "1d", "1/3", "2/3", 0.5]], "relaxed_in": "r²SCAN+rVV10", "starting_structure": "a calculated one from the Open Quantum Materials Database"}, "ground_state": {"method": "r²SCAN+rVV10", "program": "our DFT code", "energy_above_hull_meV_per_atom": 40, "magnetic_order": "none"}, "notes_on_the_results": {"notes": ["Within 1.5 eV of the Fermi level the density of states, per eV and atom and averaged over about 0.1 eV, is highest (1.01) at +1.15 eV. Within 1.5 eV of the Fermi level it is lowest (0.41) at −0.50 eV.", "The rest of the states lies in shells that aren't named, such as most elements' outer s, or in no orbital, as between the atoms. At the Fermi level it is so large that the named shells are a poor description. Most metals' empty p shells aren't projected on, so their neighbours' counts and shares take in part of that weight."]}, "run_times": {"this_property": ["Our DFT code, r²SCAN+rVV10 single point with density of states, 2 runs (8 atoms, 300 k-points, 1,620-point k-mesh for the density of states): 26 to 29 s each on 16 vCPUs (AMD EPYC).", "Of these, the runs added for the analysis of the shells (methods run: r²SCAN+rVV10) used 7.7 vCPU-minutes.", "Of these, the runs added for the analysis of the Fermi level (methods run: r²SCAN+rVV10) used 6.9 vCPU-minutes.", "A calculation may also rest on runs that weren't added for it."]}}